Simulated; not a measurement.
{"step": "Ir(hfac)(CO)2* → Ir(CF3C(O)CC(CF3)O)(CO)2* + H*", "covered_by": "CO*, 9 in the cell, or 5.6 a nm²", "abbreviations": {"hfac": "hexafluoroacetylacetonate, C5HO2F6"}, "face": "Ir(111)", "about": "Part of a network of reactions for the thermal atomic layer deposition of Ir on itself. The slab was cut from the crystal at rev-vdW-DF2's lattice (a = 3.859 Å), and is 11.1 Å thick, with its lowest 67% of atoms held. In rev-vdW-DF2's tests of this slab with Cl, CO and an adatom, a finer k-mesh than the energies' moved an energy of adsorption by up to 0.02 eV (1.0%), a wider cell (where the site was the same) by 0.05 eV (2.3%), and more held layers by 0.06 eV (2.9%), where the percentages are of those energies' mean size.", "method": "Plane-wave PAW DFT in our DFT code. rev-vdW-DF2 made the structures and vibrations, from starts that learned potentials proposed, and r²SCAN+rVV10, optB88-vdW and RPBE are single points on those structures. optB88-vdW is close kin to rev-vdW-DF2, so their agreement shows little. RPBE has no dispersion, so it binds large fragments too weakly, to the slab and to each other. A star marks what is adsorbed. Energies are electronic, with no zero-point energy unless they say so. PET-MAD ran with D3 dispersion. The slab is Ir150, with its lowest 100 atoms held, in a cell of 1.61 nm² by 30 Å, with a dipole correction. Its k-mesh is 2×2 shifted for structures and 3×3 shifted for energies, which are extrapolated from a Gaussian smearing of 0.2 eV. Each energy had a search for lower electronic states. rev-vdW-DF2's also tested for a magnet, and the other methods have spin only where it found one. In a bond or a structure the slab's atoms are marked (s) and the layer's (l), and z is from the slab's highest atom under the layer alone. Atoms count as bonded within 1.22 times the sum of their covalent radii plus 0.1 Å, and hollows of different stacking aren't told apart. Wavenumbers are with the slab held still, so by the reduced mass the stretch of a bond to one of its atoms is too low, by up to about half where that atom is much the lighter. The layer is held still too, so the stretch of a heavy atom's bond to one of its light atoms can be several times too low. The layer's copies are spectators, and whatever the equation names is added to them. Every structure has that same count, which stay whole on the slab but are arranged anew, and its energy is taken against the layer alone, as its own search arranged it, which needn't be the lowest way. What is added can squeeze the spectators into the rest of a small cell, which can cost more than on a wide face at this coverage. Only a metal atom that is added, bare or in a complex, may bond to spectators, and not if one of its ligands is their like. Any other bond to one counts as another species, and so as another step. Whether such a layer would form, or last at a process's temperature, isn't tested here. Each reactant and product is at its lowest found, in a cell of its own with the whole layer. But Ir(hfac)(CO)2* was sought by landing the free molecule, so a lower form may lie behind a barrier. A path may pass through such a form, and the values still count from the given one.", "the_layer_alone_in_rev-vdW-DF2": {"copies_by_their_bonds": {"C to 1 Ir": 9}}, "search": "The learned potential PET-MAD began 18 scans and 40 guesses with the bonds half made, tried tops in 64 further arrangements of the spectators, and refined the lowest. DFT tried 3 of its lowest paths, and a lower one may exist. Moves between sites, of the spectators too, are taken to be faster than the step.", "known_errors": ["Against 15 barriers of small molecules on Ru, Rh, Ir and NiAl, derived from measurements (three are those of functionals that match molecular beams, one of them RPBE), the mean absolute error was 0.41 eV (46% of the mean size) in rev-vdW-DF2, 0.50 (55%) in r²SCAN+rVV10, 0.35 (39%) in optB88-vdW and 0.16 (18%) in RPBE. On average rev-vdW-DF2 put the 7 from the gas 0.56 eV (77%) too low, the 5 splittings on the surface 0.29 eV (31%) too low and the 3 recombinations 0.28 eV (22%) too high. In rev-vdW-DF2, 29 differences between them of over 0.2 eV (0.87 on average) were 58% off, and 86% had the right sign. So rev-vdW-DF2 missed our pass mark (0.2 eV and 25%, with differences under 50% off and 85% right in sign). RPBE met it. Trends between faces are barely tested. No measured case had a halogen, a precursor or a large ligand, or was on Mo or a silicide.", "In all 26 whole reactions that were checked against tabulated enthalpies (of metal halides, carbonyls and RuO₄), all four methods put the way from the gaseous precursor to the film too far uphill, by a mean 1.6 to 1.9 eV a molecule (47% to 57% of the mean size). Their spread doesn't show this error, and how it's shared among the steps is unknown.", "That check is of clean faces. Among spectators only two values were checked, water's binding among O on Ru and CO's barrier to burning among O on Rh (with 0.44 of a layer, against the measured 0.5), and the mean absolute error was 0.18 eV (20% of the mean size) in rev-vdW-DF2, 0.33 (37%) in r²SCAN+rVV10, 0.18 (21%) in optB88-vdW and 0.27 (30%) in RPBE. These are too few for a pass.", "A lower arrangement may exist. A fragment that is no step's reactant has seldom had such a start.", "Of 161 random states and tops on covered faces, a search twice as long from another seed found one lower by over 0.1 eV for 29 (18%), by 1.12 eV at most, and only a higher one for 25. It found one for 1 of the 2 that had none.", "In 14 random cases with no spin in the narrower cells, VASP's r²SCAN+rVV10 gave the saddles' heights over their two ends within 0.008 eV of this program's on average (1.0% of their mean size), and 0.04 eV at worst."], "outcome": "The top is a saddle that was converged on DFT's forces, with a negative curvature along its mode. DFT relaxations from its two sides gave the structures before and after it. Those could stop at 0.05 eV/Å, so either may be a shelf and no true minimum.", "top_above_the_reactants_eV": {"covered": {"rev-vdW-DF2": 0.76, "r²SCAN+rVV10": 0.76, "optB88-vdW": 0.87, "RPBE": 0.74, "range": "0.13 eV, 17% of their mean size (0.11 eV without RPBE)"}, "clean": {"rev-vdW-DF2": 1.06, "r²SCAN+rVV10": 1.05, "optB88-vdW": 1.18, "RPBE": 1.0}}, "top_above_the_free_molecule_eV": {"covered": {"rev-vdW-DF2": -0.76, "r²SCAN+rVV10": -1.64, "optB88-vdW": -0.72, "RPBE": 3.08, "range": "4.72 eV, 305% of their mean size (0.92 eV without RPBE)", "signs": "differ, but only by RPBE's"}, "clean": {"rev-vdW-DF2": -1.79, "r²SCAN+rVV10": -2.57, "optB88-vdW": -1.66, "RPBE": 0.93}}, "rise_of_the_top_from_the_clean_face_eV": {"rev-vdW-DF2": 1.03, "r²SCAN+rVV10": 0.93, "optB88-vdW": 0.94, "RPBE": 2.15, "range": "1.22 eV, 97% of their mean size (0.10 eV without RPBE)", "signs": "agree"}, "entrance": "PET-MAD pressed the molecule through the layer onto the slab and lifted it off in several ways, and DFT relaxed only the highest point of the lowest one or two, with the height of its centre held and springs that keep its bonds from stretching far, which can raise it. A point whose layer then moved by over 0.8 Å is passed over, so the easiest way in may be lower. It lay 4.2 Å from the slab, and at -0.31 eV against the free molecule in rev-vdW-DF2. So no clear barrier over the gas was seen, but the potential may hide one further in.", "rates": {"about": "By transition-state theory, at kT/h over the highest in free energy of the top and the two sides, with no tunnelling, diffusion or count of equivalent paths. Where two fragments meet, a constant is per site, and is to be multiplied by both coverages. The adsorbate's atoms vibrate harmonically on a rigid slab, with imaginary modes and those under 50 cm⁻¹ raised to that, which understates the entropy of what is loosely bound. They leave out the layer's own vibrations and the entropy of its arrangements. The products apart have no energy here, so no rise to them is counted.", "°C": [200, 300, 400], "forward": {"rev-vdW-DF2_zero_point_change_to_the_top_eV": -0.17, "rev-vdW-DF2_prefactor_over_the_top_at_300_°C_per_s": "1.1e+13", "log10_rate_constant_per_s": {"rev-vdW-DF2": [6.6, 7.8, 8.7], "r²SCAN+rVV10": [6.6, 7.8, 8.6], "optB88-vdW": [5.4, 6.8, 7.8], "RPBE": [6.9, 8.0, 8.8], "range": [1.5, 1.2, 1.0], "range_without_RPBE": [1.2, 1.0, 0.9]}}, "from_the_gas": {"about": "Of an ideal gas that is trapped at every collision, and then either leaves or takes this step, on 15 sites a nm². It assumes a free way to where the path begins, which may be a ready hole in the layer, so the real chance may be orders of magnitude lower.", "collisions_per_site_and_s_at_10_Pa": [3800.0, 3400.0, 3200.0], "log10_chance_per_collision_if_the_way_in_is_free": {"rev-vdW-DF2": [0.0, 0.0, -0.3], "r²SCAN+rVV10": [0.0, 0.0, 0.0], "optB88-vdW": [0.0, -0.1, -0.4], "RPBE": [-38.3, -32.7, -28.8], "range": [38.3, 32.7, 28.8], "range_without_RPBE": [0.0, 0.1, 0.4]}}}, "in_rev-vdW-DF2": {"apart": {"Ir(hfac)(CO)2*": "Ir to 3 Ir; C to 1 Ir (×3); O to 1 Ir", "H*": "H to 1 Ir"}, "along_the_path": {"before": {"eV_against_the_top_on_the_structures_mesh": -0.15, "parting_C8–H9_Å": 1.14, "bonded": "Ir to 3 Ir; C to 1 Ir (×3)"}, "top": {"eV_against_the_top_on_the_structures_mesh": 0.0, "parting_C8–H9_Å": 1.45, "bonded": "Ir to 3 Ir; C to 1 Ir (×2); C to 2 Ir; H to 1 Ir"}, "after": {"eV_against_the_top_on_the_structures_mesh": -0.57, "parting_C8–H9_Å": 2.72, "bonded": "Ir to 3 Ir; C to 1 Ir (×2); C to 2 Ir; H to 2 Ir"}}, "at_the_top": {"bonds_to_the_slab_Å": {"Ir1–Ir(s)": [2.6, 2.67, 2.71], "C4–Ir(s)": [2.0], "C8–Ir(s)": [2.16, 2.17], "H9–Ir(s)": [1.67], "C10–Ir(s)": [2.18]}, "own_bonds_Å": {"Ir1–C2": 1.87, "C2–O3": 1.15, "Ir1–C4": 2.04, "C4–O5": 1.18, "O6–C7": 1.23, "C7–C8": 1.5, "C8–C10": 1.54, "Ir1–O11": 2.0, "C10–O11": 1.36, "C10–C12": 1.55, "C12–F13": 1.35, "C12–F14": 1.35, "C12–F15": 1.37, "C7–C16": 1.56, "C16–F17": 1.33, "C16–F18": 1.35, "C16–F19": 1.36}, "bader_charge_e": -0.46, "bader_charges_e": {"Ir1": 0.72, "C2": 1.0, "O3": -1.07, "C4": 0.81, "O5": -1.07, "O6": -1.02, "C7": 0.96, "C8": -0.21, "C10": 0.54, "O11": -0.97, "C12": 1.74, "F13": -0.61, "F14": -0.63, "F15": -0.64, "C16": 1.79, "F17": -0.61, "F18": -0.61, "F19": -0.63}, "work_function_eV": {"the_layer_alone": 6.1, "with_it": 6.14}, "wavenumbers_cm-1": "666i 41 58 60 70 75 77 88 91 96 98 110 125 138 151 191 208 219 223 253 264 309 337 389 423 428 446 456 464 486 493 501 515 528 539 573 599 632 671 689 696 742 768 841 957 1030 1058 1063 1083 1108 1139 1168 1225 1592 1800 1961 2025", "to_the_nearest_spectators_Å": ["O11–C(l) 2.74", "F19–O(l) 2.83", "O3–O(l) 2.95"], "structure_Å": "Ir1 0.00 0.00 1.98; C2 -1.09 0.95 3.17; O3 -1.80 1.54 3.86; C4 -1.40 -1.48 1.90; O5 -1.92 -2.20 2.67; O6 1.39 -1.65 3.26; C7 2.51 -1.66 2.75; C8 2.86 -0.79 1.59; H9 4.28 -1.03 1.54; C10 2.76 0.71 1.94; O11 1.61 1.04 2.57; C12 3.86 1.28 2.88; F13 3.70 0.79 4.13; F14 3.80 2.62 2.95; F15 5.14 0.95 2.51; C16 3.61 -2.49 3.48; F17 3.20 -2.88 4.69; F18 4.75 -1.77 3.62; F19 3.92 -3.59 2.75; Ir(s) -1.36 -1.06 -0.06; Ir(s) 1.46 -1.03 -0.05; Ir(s) -0.01 1.33 -0.26; Ir(s) 4.14 -1.05 -0.12; Ir(s) 2.80 1.35 -0.14; C(l) 1.11 3.63 1.81; O(l) 1.72 -5.36 2.94; O(l) -3.58 3.71 2.95"}}, "notes": ["The two faces' tops are bound in unlike ways, so their difference includes a change of path.", "In RPBE the reactant lies above the free molecule at this structure, so barriers and rates from that state mean little there."], "run_times": ["a search for a fragment's layers with the learned potential PET-MAD (212 atoms): 5,103 s on 16 vCPUs (AMD EPYC).", "anneals by molecular dynamics, and relaxations with a learned potential, and not DFT (168 atoms): 141 s on one shared H100.", "relaxations with a learned potential, and not DFT (168 atoms): 1 s on one shared H100.", "rev-vdW-DF2 relaxation of a slab in our DFT code, 4 runs (168 atoms): 200 to 463 s each on 16 vCPUs (AMD EPYC, Intel Xeon).", "a run of our DFT code that needed more memory, 3 runs (168 to 187 atoms): 475 to 694 s each on 16 vCPUs (Intel Xeon).", "rev-vdW-DF2 single point on a slab in our DFT code, with a search for lower electronic states, 3 runs (168 to 187 atoms): 722 to 1,028 s each on 32 vCPUs (AMD EPYC, Intel Xeon).", "a search for a fragment's poses with the learned potential PET-MAD (169 atoms): 2,943 s on 16 vCPUs (AMD EPYC).", "a search for a step's saddles with the learned potential PET-MAD, 2 runs (169 to 187 atoms): 837 to 1,558 s each on 16 vCPUs (AMD EPYC).", "a search for a fragment's poses among spectators with the learned potential PET-MAD (187 atoms): 4,409 s on 16 vCPUs (Intel Xeon).", "rev-vdW-DF2 search for a saddle and its ends in our DFT code, with the learned potential PET-MAD choosing the steps (187 atoms): 2,587 s on 16 vCPUs (AMD EPYC).", "r²SCAN+rVV10 single point on a slab in our DFT code, with a search for lower electronic states, 2 runs (168 to 187 atoms): 980 to 1,520 s each on 16 vCPUs (Intel Xeon).", "optB88-vdW single point on a slab in our DFT code, with a search for lower electronic states, 2 runs (168 to 187 atoms): 258 to 270 s each on 16 vCPUs (AMD EPYC, Intel Xeon).", "RPBE single point on a slab in our DFT code, with a search for lower electronic states, 2 runs (168 to 187 atoms): 236 to 269 s each on 16 vCPUs (AMD EPYC).", "rev-vdW-DF2 single point on a slab in our DFT code, with a search for lower electronic states (168 atoms): 275 s on 16 vCPUs (Intel Xeon).", "rev-vdW-DF2 force constants of an adsorbate by finite differences in our DFT code, 4 runs (187 atoms): 2,105 to 5,874 s each on 16 vCPUs (AMD EPYC, Intel Xeon)."]}